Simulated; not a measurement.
{"formula": "SrLa(AsO4)2", "space_group": "I-4", "property": "magnetic ground state among collinear orders", "method": {"name": "r²SCAN", "program": "dft", "known_error": "On oxides and halides that come out as metals without a U in our tests, it told rightly whether a magnet has a net moment or is an antiferromagnet in 25 of 44, and gave moments to 32 of 38 that have no magnetic order. Its competing phases and elements may have used any of our builds. Put on one zero, their energies agreed within 0.13 meV per atom in nine of ten, but about one magnetic run in fifty ended in another state."}, "notes": ["The moments are spins alone, and a site's is that within a sphere whose radius is about 0.4 of its atom's shortest bond.", "A label such as O1 counts that element's sites, in the structure's order.", "r²SCAN can give a metal moments that are too large, or that the real one lacks, and can choose the wrong order."], "caution": "Some of these results are doubtful; see the notes after them.", "structure": {"cell": {"a": 5.218, "c": 11.997}, "sites": [["Sr", "2a", 0, 0, 0], ["La", "2c", 0, 0.5, 0.25], ["As", "2b", 0, 0, 0.5], ["As", "2d", 0, 0.5, 0.75], ["O", "8g", 0.1192, 0.2433, 0.4222], ["O", "8g", 0.1276, 0.7446, 0.8242]], "relaxed_in": "r²SCAN", "starting_structure": "a calculated one from the Alexandria database"}, "values": {"magnetic_order": "ferromagnetic", "kind_of_order_is_decided_in_this_method": true, "net_moment_μB_per_formula_unit": 1.0, "magnetisation_T": 0.071, "site_moments_μB": {"O1": 0.11, "O2": 0.11}, "spin_polarisation_at_fermi_level_percent": -100, "whole_band_gap_of_the_insulating_spin_eV": 5.31, "list_of_orders": [{"order": "parallel spins", "energy_meV_per_magnetic_atom": 0}, {"order": "no moments", "energy_meV_per_magnetic_atom": 11.1}]}, "ground_state": {"method": "r²SCAN", "program": "dft", "energy_above_hull_meV_per_atom": 103}, "notes_on_the_results": {"notes": ["By their coarse meshes of k-points, the list's energies can be several meV off.", "The polarisation is averaged over about 0.1 eV, and is negative since it favours the minority spin.", "This is the lowest state found from seven collinear starts. The list's distances and energies, per O, are from rougher runs with fewer k-points, on the structure relaxed from parallel spins. With the full k-points, and relaxed only where that promised a gain, the best other state lies 11.0 meV per O higher.", "The ground state's Fermi level lies about 0.1 eV below a gap of about 4.8 eV, with 1 hole between them for every 12 atoms. It is a half-metal, with its gap in the majority spin. The crystal's carriers and moments are those of holes in its anions' p bands. A functional without exact exchange spreads such holes too far, and so can a hybrid on the same symmetric structure. A real crystal would probably trap them, on single anions or in bonds between two, and not be a magnetic metal."]}}